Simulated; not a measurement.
{"property": "hyperfine couplings of a paramagnetic defect, as ESR and ENDOR would see them", "host": "rutile SnO₂", "formula": "SnO2", "defect": "Cd on a site of Sn", "symbol": "Cd_Sn", "charge": 0, "spin_S": "1", "method": "Every coupling is calculated by DFT, and not measured, in the plane-wave PAW program VASP 6.6.1 (a patched build), with the tensors as in Szász, Hornos, Marsman and Gali (Phys. Rev. B 88, 075202). Each is under its method's name: the screened hybrid HSE06; DD-PBE0, an unscreened hybrid with a share of 1/ε∞ = 0.243 of exact exchange (with ε∞ from r²SCAN in our DFT code); the meta-GGA r²SCAN; or the GGA PBEsol. With less exact exchange a trapped carrier tends to spread further. The cell has 120 sites, on r²SCAN's lattice from our DFT code, with the Γ point alone, a cutoff of 400 eV and the PAW files Cd_GW, O and Sn_d_GW. The starting structure and the spin came from an earlier search over sites, shapes and spins, in r²SCAN and HSE06 in our DFT code. HSE06 relaxed it at that spin, aiming at forces under 0.05 eV/Å. Each method was then made self-consistent at that one structure and spin, from HSE06's orbitals. The contact term includes VASP's perturbative term for the core's polarisation at O, which VASP finds with a GGA's potential in every method. It leaves out the frozen core's polarisation at Cd and Sn. The calculation is scalar-relativistic, with no spin–orbit coupling, and so has no g shift and no orbital term. It has no vibrations either. Nuclear spins, moments and abundances are from EasySpin's table, after Stone (IAEA INDC(NDS)-0658 and 0650).", "lab_check": "For nuclei other than transition-metal guests' own, the method passed its check against 73 measured couplings of 45 centres: HSE06's median error in a coupling's size was 7%, with 65 within 30%. DD-PBE0's was 7%, r²SCAN's 10% and PBEsol's 19%. HSE06's median error in 16 measured quadrupole couplings' sizes was 8%, and 58 of 71 centres had the point group of their source's model. Signs weren't checked, and many of the measured values were read from abstracts or from others' tables. Another 8 measured centres have no finished calculation.", "known_error": "In tests in HSE06 on a few centres, the largest coupling of the atom with the most spin changed by up to 7% in a cell twice as large (5 centres, in SiC, AlN, Si₃N₄ and HfO₂), by up to 3% with a higher cutoff and finer grids (9 centres), and by under 1% when relaxed further (10). In the first two of those tests, weaker couplings changed by up to 11% and 6%. All of those were at the Γ point. For five more centres in smaller cells of InGaZnO₄, In₂O₃ and ZnO, three of them at a mean-value point, the higher cutoff and finer grids changed none by over 4%. In narrower gaps the spin reaches further, and the errors are larger: for Se⁺ in Si, in PBEsol, 512 sites on a mesh changed the nearest Si's coupling by about 20%, and a weaker one by over a factor of two. Each PAW file was tested on a few small radicals or free ions, against all-electron X2C in PySCF in the same functional, with the coupling's operator by our own code. Each isotope below has VASP's error in a for the worst test with s-like spin, and for the worst with pure p or d spin, whose a comes from polarisation alone, where there was such a test. Those errors are percentages of the all-electron HSE06 value, and a positive one lies on the side away from zero. With p or d spin, much of r²SCAN's and PBEsol's difference from HSE06 in a is this error in the core's treatment, so b and the atoms' spins compare the functionals more fairly. The field gradients weren't tested in that way. Quadrupole couplings of B, Zn, Ga, Ge and In may be somewhat off. Searching 47 defects again, with three times the random moves, found a state that was over 0.1 eV lower at 5 of their 154 stable charges (3%), all in oxides.", "definitions": "Couplings are for H = S·A·I, with the state's whole spin S, and include the sign of the isotope's magnetic moment. The isotropic part a is the contact term. The axial part b is half of the dipolar principal value of largest size, so an axial tensor has a + 2b along its axis and a − b across it. At g = 2, 28.0 MHz splits a line by 1 mT. Vzz is the electric field gradient's principal value of largest size, and η is |Vxx − Vyy|/|Vzz|. In the methods other than HSE06, b and Vzz are from the principal values whose axes lie nearest to HSE06's. An atom's spin is the net spin, in electrons, of all the space that is nearer to it than to any other atom, so a vacancy's is shared among its neighbours. The parts by angular momentum are those within its PAW sphere, which misses much of a diffuse orbital and can take in some of a neighbour's. Places are in Å from the defect's middle. They and the axes are in the Cartesian frame of the primitive cell below. A small v is a vacancy.", "notes": ["The a of Cd is rough here, as it leaves out the core's polarisation. VASP's term for that is 13% of it in HSE06, 13% of it in DD-PBE0, 18% of it in r²SCAN and 28% of it in PBEsol."], "structure_in_HSE06": {"in_words": "One Cd lies on a 6-fold site of Sn, with 6 O at 2.12 to 2.15 Å.", "atoms_as_element_x_y_z_spin": ["Cd 0.00 0.00 0.00 0.24", "O 1.50 1.50 0.00 0.23", "O -1.50 -1.50 0.00 0.23", "O 0.95 -0.95 -1.68 0.27", "O -0.95 0.94 1.69 0.27", "O 0.95 -0.94 1.69 0.27", "O -0.95 0.94 -1.69 0.27"]}, "spin_on_all_atoms_by_element": {"HSE06": {"Cd": 0.24, "O": 1.8, "Sn": -0.03}, "DD-PBE0": {"Cd": 0.24, "O": 1.79, "Sn": -0.03}, "r²SCAN": {"Cd": 0.25, "O": 1.78, "Sn": -0.02}, "PBEsol": {"Cd": 0.24, "O": 1.76, "Sn": -0.01}}, "isotopes": {"¹¹¹Cd": {"I": "1/2", "γ/2π_MHz/T": -9.069, "natural_abundance_percent": 12.8, "tests_on_radicals": {"with s-like spin": {"all_electron_a_in_HSE06_MHz": -3658, "VASP's_error_percent": {"HSE06": -2, "r²SCAN": -4, "PBEsol": 2}}, "VASP's_error_in_b_in_HSE06_percent": 3}}, "¹¹⁹Sn": {"I": "1/2", "γ/2π_MHz/T": -15.966, "natural_abundance_percent": 8.59, "tests_on_radicals": {"with s-like spin": {"all_electron_a_in_HSE06_MHz": -4108, "VASP's_error_percent": {"HSE06": -2, "r²SCAN": -3, "PBEsol": 4}}, "with pure p spin": {"all_electron_a_in_HSE06_MHz": -1134, "VASP's_error_percent": {"HSE06": -9, "r²SCAN": -22, "PBEsol": 8}}, "VASP's_error_in_b_in_HSE06_percent": 0}}, "¹⁷O": {"I": "5/2", "γ/2π_MHz/T": -5.774, "Q_barn": -0.0256, "natural_abundance_percent": 0.038, "tests_on_radicals": {"with s-like spin": {"all_electron_a_in_HSE06_MHz": -275, "VASP's_error_percent": {"HSE06": 3, "r²SCAN": 15, "PBEsol": 6}}, "with pure p spin": {"all_electron_a_in_HSE06_MHz": -58.8, "VASP's_error_percent": {"HSE06": 5, "r²SCAN": 69, "PBEsol": 19}}, "VASP's_error_in_b_in_HSE06_percent": 2}}}, "about_the_shells": "No symmetry was imposed on the runs. The approximate point group has those of the crystal's operations that keep the nearby atoms within 0.07 Å (0.2 Å in a flexible network, if its bonds match), and the main spins and their couplings within 15%, in HSE06 or on a mesh if one was run. Spins and tensors are averaged over it, since the supercell and its k-point often have less symmetry than the defect. Where they split like nuclei by more than that, the group found is too low. A shell is the nuclei of one element that lie about as far from the defect's middle and whose principal values match within about 5% of the largest, by symmetry or by chance. Its values are their mean, and its place, neighbours and axis are those of one of them. Only the defect's own atoms, those with the most spin and the most strongly coupled are given, and none that lies nearly as close to the defect's image in the next cell. The values are for one frozen structure, whose spin can be gathered on fewer atoms than ESR finds. A real centre that hops or tunnels between like distortions shows their average, and one on another of the host's sites may differ.", "approximate_point_group": "D2h", "shells": [{"nucleus": "¹¹¹Cd", "count": 1, "role": "the defect's own", "place_Å": "0.00 0.00 0.00", "from_the_nearest_atom_with_the_most_spin_Å": 2.15, "neighbours": "6 O at 2.12 to 2.15 Å", "spin_on_each_atom": {"HSE06": 0.236, "DD-PBE0": 0.238, "r²SCAN": 0.246, "PBEsol": 0.242}, "spin_in_its_sphere_in_HSE06": {"s": -0.038, "p": -0.04, "d": 0.3, "f": -0.001}, "isotropic_a_MHz": {"HSE06": 471, "DD-PBE0": 464, "r²SCAN": 325, "PBEsol": 190}, "axial_b_MHz": {"HSE06": 7.26, "DD-PBE0": 7.31, "r²SCAN": 6.52, "PBEsol": 4.72}, "principal_values_in_HSE06_MHz": [485, 464, 463], "axis_of_b_in_HSE06": "0.71 -0.71 0.00"}, {"nucleus": "¹¹⁹Sn", "count": 2, "place_Å": "0.00 0.00 3.22", "from_the_nearest_atom_with_the_most_spin_Å": 2.04, "neighbours": "6 O at 2.04 to 2.07 Å", "spin_on_each_atom": {"HSE06": -0.005, "DD-PBE0": -0.005, "r²SCAN": -0.004, "PBEsol": -0.001}, "spin_in_its_sphere_in_HSE06": {"s": -0.007, "p": -0.004, "d": 0.004, "f": 0.001}, "isotropic_a_MHz": {"HSE06": 158, "DD-PBE0": 156, "r²SCAN": 142, "PBEsol": 101}, "axial_b_MHz": {"HSE06": 0.61, "DD-PBE0": 0.61, "r²SCAN": 0.66, "PBEsol": 0.77}, "principal_values_in_HSE06_MHz": [159, 158, 157], "axis_of_b_in_HSE06": "0.00 0.00 1.00"}, {"nucleus": "¹¹⁹Sn", "count": 8, "place_Å": "2.39 -2.39 1.60", "from_the_nearest_atom_with_the_most_spin_Å": 2.05, "neighbours": "6 O at 2.05 to 2.07 Å", "spin_on_each_atom": {"HSE06": -0.002, "DD-PBE0": -0.002, "r²SCAN": -0.001, "PBEsol": 0.0}, "spin_in_its_sphere_in_HSE06": {"s": -0.004, "p": -0.002, "d": 0.004, "f": 0.001}, "isotropic_a_MHz": {"HSE06": 84.7, "DD-PBE0": 83.3, "r²SCAN": 73.9, "PBEsol": 42.2}, "axial_b_MHz": {"HSE06": -1.35, "DD-PBE0": -1.39, "r²SCAN": -1.21, "PBEsol": -1.56}, "principal_values_in_HSE06_MHz": [86.5, 85.7, 82.0], "axis_of_b_in_HSE06": "-0.70 0.70 -0.10"}, {"nucleus": "¹⁷O", "count": 4, "role": "the one with the most spin in HSE06", "place_Å": "0.95 -0.94 1.69", "neighbours": "2 Sn at 2.04 to 2.05 Å and 1 Cd at 2.15 Å", "spin_on_each_atom": {"HSE06": 0.267, "DD-PBE0": 0.267, "r²SCAN": 0.248, "PBEsol": 0.229}, "spin_in_its_sphere_in_HSE06": {"s": 0.007, "p": 0.233}, "isotropic_a_MHz": {"HSE06": -20.5, "DD-PBE0": -20.2, "r²SCAN": -24.8, "PBEsol": -13.6}, "core's_part_of_a_in_HSE06_MHz": 18.7, "axial_b_MHz": {"HSE06": -22.0, "DD-PBE0": -22.0, "r²SCAN": -20.2, "PBEsol": -17.7}, "principal_values_in_HSE06_MHz": [-64.5, 1.82, 1.16], "axis_of_b_in_HSE06": "0.38 -0.38 0.85", "quadrupole_coupling_eQVzz/h_MHz": {"HSE06": 8.57, "DD-PBE0": 8.55, "r²SCAN": 8.08, "PBEsol": 7.98}, "η_in_HSE06": 0.41}, {"nucleus": "¹⁷O", "count": 2, "place_Å": "1.50 1.50 0.00", "from_the_nearest_atom_with_the_most_spin_Å": 3.02, "neighbours": "2 Sn at 2.04 Å and 1 Cd at 2.12 Å", "spin_on_each_atom": {"HSE06": 0.229, "DD-PBE0": 0.229, "r²SCAN": 0.212, "PBEsol": 0.184}, "spin_in_its_sphere_in_HSE06": {"s": 0.008, "p": 0.204}, "isotropic_a_MHz": {"HSE06": -23.6, "DD-PBE0": -23.3, "r²SCAN": -26.8, "PBEsol": -16.3}, "core's_part_of_a_in_HSE06_MHz": 16.3, "axial_b_MHz": {"HSE06": -19.2, "DD-PBE0": -19.2, "r²SCAN": -17.5, "PBEsol": -14.4}, "principal_values_in_HSE06_MHz": [-61.9, -4.77, -3.95], "axis_of_b_in_HSE06": "0.71 0.71 0.00", "quadrupole_coupling_eQVzz/h_MHz": {"HSE06": 8.37, "DD-PBE0": 8.35, "r²SCAN": 7.91, "PBEsol": 7.76}, "η_in_HSE06": 0.52}, {"nucleus": "¹¹⁹Sn", "count": 2, "place_Å": "4.77 4.76 0.00", "from_the_nearest_atom_with_the_most_spin_Å": 7.07, "neighbours": "6 O at 2.06 Å", "spin_on_each_atom": {"HSE06": 0.0, "DD-PBE0": 0.001, "r²SCAN": 0.001, "PBEsol": 0.002}, "spin_in_its_sphere_in_HSE06": {"s": -0.001, "d": 0.003}, "isotropic_a_MHz": {"HSE06": 24.9, "DD-PBE0": 24.1, "r²SCAN": 20.2, "PBEsol": 3.57}, "axial_b_MHz": {"HSE06": -1.63, "DD-PBE0": -1.64, "r²SCAN": -1.83, "PBEsol": -1.94}, "principal_values_in_HSE06_MHz": [26.7, 26.4, 21.7], "axis_of_b_in_HSE06": "0.71 0.71 0.00"}, {"nucleus": "¹¹⁹Sn", "count": 8, "place_Å": "-0.01 4.76 3.20", "from_the_nearest_atom_with_the_most_spin_Å": 4.21, "neighbours": "6 O at 2.06 to 2.07 Å", "spin_on_each_atom": {"HSE06": 0.0, "DD-PBE0": 0.0, "r²SCAN": 0.0, "PBEsol": 0.0}, "isotropic_a_MHz": {"HSE06": 11.2, "DD-PBE0": 11.0, "r²SCAN": 11.9, "PBEsol": 9.41}, "axial_b_MHz": {"HSE06": -0.23, "DD-PBE0": -0.23, "r²SCAN": -0.22, "PBEsol": -0.21}, "principal_values_in_HSE06_MHz": [11.5, 11.2, 10.7], "axis_of_b_in_HSE06": "0.02 0.91 0.41"}, {"nucleus": "¹¹⁹Sn", "count": 4, "place_Å": "-2.39 2.38 -4.80", "from_the_nearest_atom_with_the_most_spin_Å": 3.72, "neighbours": "6 O at 2.06 Å", "spin_on_each_atom": {"HSE06": -0.001, "DD-PBE0": -0.001, "r²SCAN": -0.001, "PBEsol": 0.0}, "isotropic_a_MHz": {"HSE06": 9.29, "DD-PBE0": 9.2, "r²SCAN": 11.6, "PBEsol": 10.3}, "axial_b_MHz": {"HSE06": -0.25, "DD-PBE0": -0.25, "r²SCAN": -0.26, "PBEsol": -0.25}, "principal_values_in_HSE06_MHz": [9.59, 9.48, 8.79], "axis_of_b_in_HSE06": "0.43 -0.43 0.79"}], "zero_field_splitting": {"about": "It's for H = D(Sz² − S(S+1)/3) + E(Sx² − Sy²), and has only the electrons' magnetic dipole interaction, in one spin-polarised determinant. That leaves out spin–orbit coupling, which matters beside heavier atoms, or where two spins share one atom or a diatomic. It isn't corrected for spin contamination, which can change it by tens of per cent. A D or an E under about 150 MHz can be wholly the supercell's, and where E is near D/3, D's sign means little. Unless symmetry makes it zero, a small E beside a large D is rough, and is given only as a bound. It missed its check against 8 measured centres in diamond, SiC and h-BN: HSE06's median error in D's size was 42%, with 6 too large, and PBEsol's was 23%.", "D_MHz": {"HSE06": -967, "DD-PBE0": -954, "r²SCAN": -927, "PBEsol": -661}, "size_of_E_MHz": {"HSE06": 3, "DD-PBE0": 8, "r²SCAN": 9, "PBEsol": 28}, "axis_in_HSE06": "0.00 0.00 1.00"}, "agreement_between_methods": {"about": "Each is against HSE06. The overlap is 1 − Σ|s − s′|/Σ(|s| + |s′|) over all atoms, and is 1 where their spins are the same. The counts and the mean are over the shells above that have a principal value of 5 MHz or more in HSE06, and the mean is of the changes' sizes, in the principal value whose axis lies nearest to that of HSE06's largest. DD-PBE0 has nearly HSE06's share of exact exchange in this host, so their agreement is little test.", "DD-PBE0": {"overlap_of_the_atoms'_spins": 1.0, "shells_with_the_same_sign_of_a": "8 of 8", "same_strongest_shell": true, "mean_change_in_the_largest_principal_value_percent": 1}, "r²SCAN": {"overlap_of_the_atoms'_spins": 0.95, "shells_with_the_same_sign_of_a": "8 of 8", "same_strongest_shell": true, "mean_change_in_the_largest_principal_value_percent": 13}, "PBEsol": {"overlap_of_the_atoms'_spins": 0.88, "shells_with_the_same_sign_of_a": "8 of 8", "same_strongest_shell": true, "mean_change_in_the_largest_principal_value_percent": 37}}, "host_crystal": {"space_group": "P4_2/mnm", "primitive_cell_Å": ["0.0000 0.0000 3.2007", "4.7596 0.0000 0.0000", "0.0000 4.7596 0.0000"], "supercell_matrix": [[-2, 2, -1], [2, -1, -2], [-2, -2, 1]], "nearest_image_Å": 12.4}, "run_times": ["a rough start in PBEsol or PBEsol+U, an HSE06 relaxation, and the couplings in HSE06 and then in the three other methods, in VASP (120 atoms): 8,355 s on 16 vCPUs (AMD EPYC)."]}